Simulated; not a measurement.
{"formula": "Rh2RuO6", "space_group": "P4_2/mnm", "property": "electric field gradients and quadrupole couplings", "method": {"name": "r²SCAN", "program": "dft", "known_error": "In our tests on 74 crystals, none a known magnet or with a U, 83 quadrupole couplings lay typically 10% from the measured ones, but small ones can be far off, and in four salts with nearly degenerate d orbitals Fe's Mössbauer splittings were mostly 1.6 to 3 times too large."}, "notes": ["The gradients are for atoms at rest. Vzz is the tensor's principal value of largest size. A coupling is the size of eQVzz/h, for the isotope's tabulated quadrupole moment Q (Stone, IAEA, INDC(NDS)-0833, 2021). A site's number counts its element's sites in the structure's order.", "The gradients are those of the magnetic state, whose order, uneven filling of the orbitals or slight distortion can give a site a gradient or an asymmetry that the structure's symmetry forbids. Where it makes a site's atoms differ, the largest is given. An NQR line leaves out the hyperfine field of that order, which would split it.", "The remaining notes are on the crystal's structure and ground state.", "Without a U, r²SCAN can turn an insulating oxide or halide with moments into a metal.", "r²SCAN can give a metal moments that are too large, or that the real one lacks, and can choose the wrong order."], "caution": "Some of these results are doubtful; see the notes after them.", "structure": {"cell": {"a": 4.487, "c": 9.278}, "sites": [["Rh", "4e", 0, 0, 0.333], ["Ru", "2a", 0, 0, 0], ["O", "4f", 0.3015, 0.3015, 0], ["O", "8j", 0.3088, 0.3088, 0.3352]], "relaxed_in": "r²SCAN", "starting_structure": "a guess, made by putting other elements into another crystal's structure, and relaxing or resizing it with learned potentials"}, "values": {"sites": {"Rh": {"Vzz_1e21_V_per_m2": -4.3, "asymmetry": 0.39}, "Ru": {"Vzz_1e21_V_per_m2": 15.6, "asymmetry": 0.97, "isotope": "101Ru", "quadrupole_coupling_size_MHz": 174, "highest_NQR_line_MHz": 46.1}, "O1": {"Vzz_1e21_V_per_m2": -6.28, "asymmetry": 0.16, "Vzz_axis": "at right angles to c", "isotope": "17O", "quadrupole_coupling_size_MHz": 3.89, "highest_NQR_line_MHz": 1.16}, "O2": {"Vzz_1e21_V_per_m2": -6.32, "asymmetry": 0.52, "Vzz_axis": "at right angles to c", "isotope": "17O", "quadrupole_coupling_size_MHz": 3.91, "highest_NQR_line_MHz": 1.12}}}, "ground_state": {"method": "r²SCAN", "program": "dft", "energy_above_hull_meV_per_atom": 0, "magnetic_order": "ferrimagnetic", "kind_of_order_is_decided_in_this_method": false}, "notes_on_the_results": {"notes": ["By Löwdin's projections, O1's p orbital along the axis of Vzz holds 1.70 electrons, and the two across it 1.57 each on average; O2's p orbital along the axis of Vzz holds 1.70 electrons, and the two across it 1.57 each on average. These counts move charge from anions to cations, so they compare only between sites with like neighbours, and to about 0.03 electron. In our tests an imbalance of under 0.2 electron followed the gradient poorly.", "At Rh and Ru, a coarser mesh of k-points may change the gradient by up to a quarter, or by 0.04 × 10²¹ V/m² where it is small.", "Where the asymmetry is near 1, Vzz's sign and axis say little.", "The remaining notes are on the crystal's structure and ground state.", "The magnetic order is undecided, since the lowest states are too close to rank with confidence."]}, "run_times": {"this_property": ["r²SCAN single point with electric field gradients, 2 runs (18 atoms, spin-polarised): 31 s (486 k-points) and 57 s (980 k-points) on 16 vCPUs (AMD EPYC).", "r²SCAN single point (18 atoms, 486 k-points, spin-polarised): 34 s on 16 vCPUs (AMD EPYC).", "Together these used 33 vCPU-minutes."]}}